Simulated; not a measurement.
{"formula": "Hg2CdSeS2", "space_group": "Cmc2_1", "property": "relaxed structure and formation energy", "method": {"name": "r²SCAN+rVV10", "program": "dft", "known_error": "On compounds with a large volume per atom in our tests, it missed measured formation enthalpies by 0.06 eV per atom and volumes by 1.7% on average. Its competing phases and elements may have used one too. Put on one zero, their energies agreed within 0.13 meV per atom in nine of ten, but about one magnetic run in fifty ended in another state."}, "notes": ["A learned potential took the relaxation's first steps, and DFT finished it. No distortion of lower symmetry was looked for, except any that an order of spins or orbitals brings, so the crystal may be unstable against one.", "The values with spin–orbit coupling rest on a further run, with no atom moved. All the others leave it out.", "The hull is built from a list of measured and predicted phases of these elements, in the same method. Most of those were relaxed by a learned potential and then loosely by DFT, which in a few left the potential's cell as it was.", "Our list of phases has no other structure of this formula, so none was compared."], "caution": "Some of these results are doubtful; see the notes after them.", "values": {"formation_energy_eV_per_atom": -0.384, "energy_above_hull_meV_per_atom": 43, "cohesive_energy_eV_per_atom": 2.33, "band_gap_eV": 0.25, "gap_is_direct": true, "least_direct_gap_eV": 0.25, "density_g_per_cm3": 6.86, "volume_Å3_per_atom": 26.5, "magnetic_order": "none", "formation_energy_with_spin_orbit_eV_per_atom": -0.391, "band_gap_with_spin_orbit_eV": 0.23, "least_direct_gap_with_spin_orbit_eV": 0.23, "dimensions_of_bonding": 3, "is_polar": true, "nearest_neighbours_Å": {"Cd–S": 2.53, "Hg–S": 2.55, "Cd–Se": 2.64}, "neighbours": {"Hg": "3 S (2 at 2.55 and 1 at 2.56 Å) and 1 Se at 2.66 Å [HgS₃Se tetrahedron]", "Cd": "2 S at 2.53 Å and 2 Se at 2.64 Å [CdS₂Se₂ tetrahedron, angles 106 to 114°]", "Se": "2 Cd at 2.64 Å and 2 Hg at 2.66 Å", "S": "1 Cd at 2.53 Å and 3 Hg (2 at 2.55 and 1 at 2.56 Å)"}, "lowest_mixture_of_other_formulas": [{"formula": "CdS", "space_group": "P6_3mc", "share_of_atoms": 0.333, "formation_energy_eV_per_atom": -0.786, "structure_is_from": "the Materials Project"}, {"formula": "HgS", "space_group": "P3_221", "share_of_atoms": 0.333, "formation_energy_eV_per_atom": -0.242, "structure_is_from": "the Materials Project"}, {"formula": "HgSe", "space_group": "P3_221", "share_of_atoms": 0.333, "formation_energy_eV_per_atom": -0.254, "structure_is_from": "the Materials Project"}], "energy_above_that_mixture_meV_per_atom": 43}, "structure": {"cell": {"a": 12.642, "b": 7.3, "c": 6.891}, "sites": [["Hg", "8b", 0.1714, 0.1621, 0], ["Cd", "4a", 0, 0.3235, 0.4831], ["Se", "4a", 0, 0.3321, 0.8667], ["S", "8b", 0.1674, 0.1657, 0.371]], "relaxed_in": "r²SCAN+rVV10", "before_relaxation": {"source": "a calculated one from the Alexandria database", "space_group": "Cmc2_1", "cell": {"a": 12.852, "b": 7.424, "c": 7.005}, "sites": [["Hg", "8b", 0.1709, 0.1622, 0], ["Cd", "4a", 0, 0.3223, 0.4847], ["Se", "4a", 0, 0.3334, 0.8679], ["S", "8b", 0.1673, 0.166, 0.3718]]}}, "notes_on_the_results": {"notes": ["With a gap as narrow as this crystal's, r²SCAN+rVV10 can put the wrong valley lowest, as it does in Ge.", "Through its 1 Se and 3 S, Hg shares corners with 7 Hg (Hg–S/Se–Hg 109 to 110°) and 5 Cd. Through its 2 Se and 2 S, Cd shares corners with 10 Hg and 2 Cd (Cd–Se–Cd 109°).", "The formation energy is relative to solid Hg, hcp Cd, trigonal Se and orthorhombic S₈.", "The HgSe in the mixture lies 24 meV per atom below its usual form, which is in space group F-43m (COD 9000047).", "No moments survive from a start with parallel spins.", "The band gap is direct, at Γ.", "Spin–orbit coupling changes the gap by at most a third, and on average narrows the direct gaps by under a third of the least one, so the bands are taken not to be inverted by it.", "In r²SCAN+rVV10, a gap as narrow as this crystal's is often half the real one, or less."]}, "run_times": {"relaxation_and_ground_state": ["The learned potential PET-MAD, first guess at the structure, which DFT may not use (12 atoms): 13 s on 4 vCPUs (Intel Xeon).", "r²SCAN+rVV10 single point, 6 runs (12 atoms): from 13 s (36 k-points, light settings) to 66 s (120 k-points) on 4 vCPUs, summing to 3.1 min.", "r²SCAN+rVV10 relaxation (12 atoms, 72 k-points, 5 steps): 49 s on 4 vCPUs (Intel Xeon Platinum 8259CL).", "r²SCAN+rVV10 single point with band energies (12 atoms, 72 k-points, bands at 84 k-points): 11 s on 16 vCPUs (AMD EPYC).", "r²SCAN+rVV10 single point with band energies, 2 runs (12 atoms, 72 k-points, bands at 4 k-points): 15 to 20 s each on 4 vCPUs.", "r²SCAN+rVV10+SOC single point with band energies (12 atoms, 36 k-points, bands at 9 k-points): 85 s on 4 vCPUs (Intel Xeon Platinum 8488C).", "r²SCAN+rVV10+SOC single point with band energies (12 atoms, 36 k-points, with a search for the band edges over many further k-points): 4 s on one H100 GPU.", "Together these used 27 vCPU-minutes and 4 s of an H100."]}}